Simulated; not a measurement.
{"formula": "La2Al3", "space_group": "Cmce", "property": "electric field gradients and quadrupole couplings", "method": {"name": "r²SCAN", "program": "dft", "known_error": "In our tests on 74 crystals, 83 quadrupole couplings of various elements lay typically 10% from the measured ones, and within 25% four times in five, though small ones can be far off."}, "notes": ["The gradients are for atoms at rest. Vzz is the tensor's principal value of largest size. A coupling is the size of eQVzz/h, for the isotope's tabulated quadrupole moment Q (Stone, IAEA, INDC(NDS)-0833, 2021). A site's number counts its element's sites in the structure's order."], "caution": "Some of these results are doubtful; see the notes after them.", "values": {"sites": {"La": {"Vzz_1e21_V_per_m2": 4.69, "asymmetry": 0.14, "isotope": "139La", "quadrupole_coupling_size_MHz": 23.4, "highest_NQR_line_MHz": 5.0}, "Al1": {"Vzz_1e21_V_per_m2": -0.83, "asymmetry": 0.43, "Vzz_axis": "along a", "isotope": "27Al", "quadrupole_coupling_size_MHz": 2.93, "highest_NQR_line_MHz": 0.852}, "Al2": {"Vzz_1e21_V_per_m2": 1.7, "asymmetry": 0.14, "Vzz_axis": "at 42° to its shortest bond (to Al)", "isotope": "27Al", "quadrupole_coupling_size_MHz": 6.03, "highest_NQR_line_MHz": 1.8}}}, "structure": {"cell": {"a": 5.673, "b": 11.013, "c": 8.217}, "sites": [["La", "8f", 0, 0.156, 0.4008], ["Al", "4a", 0, 0, 0], ["Al", "8e", 0.25, 0.4054, 0.25]], "relaxed_in": "r²SCAN", "starting_structure": "a calculated one from the Alexandria database"}, "ground_state": {"method": "r²SCAN", "program": "dft", "energy_above_hull_meV_per_atom": 40, "magnetic_order": "none"}, "notes_on_the_results": {"notes": ["By Löwdin's projections, Al1's p orbital along the axis of Vzz holds 0.79 electrons, and the two across it 0.77 each on average; Al2's p orbital along the axis of Vzz holds 0.66 electrons, and the two across it 0.81 each on average. These counts move charge from anions to cations, so they compare only between sites with like neighbours, and to about 0.03 electron. In our tests an imbalance of under 0.2 electron followed the gradient poorly.", "At La, a coarser mesh of k-points may change the gradient by up to a quarter, or by 0.04 × 10²¹ V/m² where it is small."]}, "run_times": {"this_property": ["r²SCAN single point with electric field gradients, 2 runs (10 atoms): 10 s (768 k-points) and 18 s (1,680 k-points) on 16 vCPUs (AMD EPYC).", "r²SCAN single point (10 atoms, 400 k-points): 24 s on 4 vCPUs (AMD EPYC).", "Together these used 9.1 vCPU-minutes."]}}